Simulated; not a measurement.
{"formula": "AgSc5Se8", "space_group": "F-43m", "property": "effective masses", "method": {"name": "r²SCAN+rVV10 without spin–orbit coupling or phonons, as the bare bands' conductivity masses, averaged over each edge's carriers at 300 K", "program": "The DFT code and BoltzTraP2 26.3.1", "known_error": "In our tests against HSE06 with spin–orbit coupling, r²SCAN's mean masses were 8% off for the electrons of 12 semiconductors and 13% off for the holes of nine, which were mostly too light."}, "notes": ["The distance to the next band is the least at one k-point, among the states within 0.1 eV of the edge.", "Spin–orbit coupling splits a degenerate valence top, and in our tests on nine cubic crystals made the holes' density-of-states mass 1.8 times lighter.", "The remaining notes are on the crystal's structure and ground state.", "r²SCAN+rVV10 puts Cu's and Ag's filled d levels too high, so such a compound's gap is typically 0.6 to 1.1 eV too narrow, and can close."], "values": {"electron_mass_mₑ": 0.76, "electron_density_of_states_mass_mₑ": 1.3, "effective_density_of_conduction_states_at_300_K_per_cm3": 3.6e+19, "conduction_bottom_at": "Γ", "distance_to_the_next_conduction_band_eV": 0.0, "hole_mass_mₑ": 1.3, "hole_density_of_states_mass_mₑ": 3.6, "effective_density_of_valence_states_at_300_K_per_cm3": 1.7e+20, "valence_top_at": "Γ", "distance_to_the_next_valence_band_eV": 0.0}, "structure": {"cell": {"a": 11.191}, "sites": [["Ag", "4a", 0, 0, 0], ["Sc", "4c", 0.25, 0.25, 0.25], ["Sc", "16e", 0.63, 0.63, 0.63], ["Se", "16e", 0.3827, 0.3827, 0.3827], ["Se", "16e", 0.8666, 0.8666, 0.8666]], "relaxed_in": "r²SCAN+rVV10", "starting_structure": "a calculated one from the Alexandria database"}, "ground_state": {"method": "r²SCAN+rVV10", "program": "dft", "energy_above_hull_meV_per_atom": 58, "magnetic_order": "none"}, "notes_on_the_results": {"notes": ["Two bands meet at the conduction bottom.", "Three bands meet at the valence top."]}, "run_times": {"this_property": ["r²SCAN+rVV10 single point with band energies (14 atoms, 3×3×3 k-mesh, bands at 16 k-points): 19 s on 4 vCPUs (AMD EPYC).", "r²SCAN+rVV10 single point with band energies, 5 runs (14 atoms, 3×3×3 k-mesh): from 12 s (bands at 38 k-points) to 50 s (bands at 320 k-points) on 16 vCPUs, summing to 2.4 min.", "BoltzTraP2, band interpolation and Boltzmann transport (14 atoms, 6 bands, 225 irreducible k-points): 12 s on 4 vCPUs (AMD EPYC).", "Together these used 41 vCPU-minutes."]}}